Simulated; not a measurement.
{"formula": "HfGaSi", "space_group": "Cmcm", "property": "Bader charges", "method": {"name": "r²SCAN, with Bader's analysis of the density", "program": "our DFT code", "known_error": "In our tests on over 100 crystals, our DFT code's and VASP's mean charges of an element differed by 0.01 e in the median, and by about 0.3 e at most, in perchlorates, where our DFT code's match a calculation with all the electrons."}, "notes": ["A Bader charge is not an oxidation state: in a salt it's usually smaller, and in an alloy it also counts how the atoms share the space.", "Our own script averages the atoms' charges, and gives any maximum of the density on a bond between two like atoms of a non-metal or metalloid to those atoms.", "Electrons between the atoms, as in an electride, count as an atom's unless the density has a maximum there.", "The values leave out spin–orbit coupling."], "values": {"mean_charges_e": {"Hf": 1.39, "Ga": -0.39, "Si": -1.01}, "mean_basin_volumes_Å3": {"Hf": 14.2, "Ga": 17.7, "Si": 18.7}}, "structure": {"cell": {"a": 3.771, "b": 14.505, "c": 3.699}, "sites": [["Hf", "4c", 0, 0.0952, 0.25], ["Ga", "4c", 0, 0.7516, 0.25], ["Si", "4c", 0, 0.4419, 0.25]], "relaxed_in": "r²SCAN", "starting_structure": "a calculated one from the Alexandria database"}, "ground_state": {"method": "r²SCAN", "program": "our DFT code", "energy_above_hull_meV_per_atom": 42, "magnetic_order": "none"}, "run_times": {"this_property": ["Our DFT code, r²SCAN single point with Bader charges (6 atoms, 896 k-points): 32 s on 4 vCPUs (AMD EPYC)."]}}